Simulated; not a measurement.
{"reaction": "Hf(NMe2)4(PMe3) → Hf(NMe2)4 + PMe3", "what": "Loss of PMe3 from tetrakis(dimethylamido)(trimethylphosphine)hafnium as a neutral molecule, in the gas", "ligands": {"NMe2": "dimethylamido", "PMe3": "trimethylphosphine"}, "about": "Each species is calculated as one uncharged molecule in vacuum, in its lowest form found, whatever its form in a real solid, liquid or vapour. Molecules are chosen to fill series, and some have never been made.", "series": ["Loss of PMe3 from M(NMe2)4(PMe3) as a neutral molecule, in the gas", "Loss of L from Hf(NMe2)4L as a neutral molecule, in the gas", "Loss of PMe3 from Hf(PMe3)Z4 as a neutral molecule, in the gas"], "method": {"program": "The DFT code, in Gaussian basis sets, with all electrons and scalar relativity (X2C).", "structures": "Shapes, conformers and spins were searched with the learned potential OrbMol-v2. The lowest few of each spin were then relaxed in PBE0-D3(BJ), which also gave the harmonic vibrations. That used x2c-TZVPPall on C and H, and the energies' basis on other atoms.", "energies": "Single points on those structures, each with a search for lower electronic states, in x2c-TZVPPall (quadruple zeta from K on) with added diffuse functions, and with no counterpoise correction. Open shells are unrestricted, and so is a singlet where that lowers it. Each species has the spin that is lowest in ωB97M-V, which is the main method. ωB97M(2) is a double hybrid.", "thermal_terms": "An ideal gas at 1 bar, of rigid rotors with PBE0-D3(BJ)'s unscaled harmonic vibrations. The entropy of modes under about 100 cm⁻¹ is damped by Grimme's formula. Only one conformer counts, so entropies and free energies of floppy molecules are rough. All the methods share these terms, and the spin–orbit shift.", "charges_and_bond_orders": "Intrinsic charges and spin populations come from the DFT code's own form of intrinsic atomic orbitals, and bond orders are Wiberg–Mayer indices in similar orbitals.", "spin_orbit_coupling": "Its shift is that of self-consistent two-component PBE0, in a triple-zeta basis with spin–orbit core potentials on heavy atoms. A light degenerate radical has its first-order lowering instead, and a free F, Cl or Br atom has its hydride's shift plus that lowering (an atom's from the DFT code's built-in PBE atom)."}, "check_against_measurements": "This reaction counts as unchecked, as the check had too few cases like it. On 25 measured binding enthalpies of neutral ligands (mostly CO on transition metals, and amines and ethers on group 13), ωB97M-V is off by a mean of 13 kJ/mol (12%), and misses the marks that were set beforehand.", "check_of_the_search": "Of 139 random reactions that were searched again, with 2.5 times the effort and other random starts, 0 of 263 species and 2 of 32 saddles came out over 4 kJ/mol lower. The largest fall in a barrier was 41 kJ/mol (13%). The reaction enthalpies moved by a mean of 0.1 kJ/mol (0.04%). That leaves out 1 whose repeat hadn't ended.", "products_less_reactants": {"enthalpy_at_298_K_kJ_per_mol": {"ωB97M-V": 49.8, "PBE0-D3(BJ)": 53.5, "r²SCAN-D4": 47.9, "ωB97M(2)": 50.2}, "agreement": "The 4 values agree on its sign. They span 6 kJ/mol, or 11% of ωB97M-V's.", "its_parts_kJ_per_mol": {"ωB97M-V electronic energy": 54.7, "spin–orbit shift": -0.1, "PBE0-D3(BJ) zero-point energy": -4.7, "heating to 298 K": -0.1}, "PBE0-D3(BJ)_entropy_at_298_K_J_per_mol_K": 184, "ωB97M-V_Gibbs_energy_at_1_bar_kJ_per_mol": {"298 K": -5, "500 K": -43, "700 K": -80}, "D3(BJ)_dispersion's_part_of_PBE0's_value_kJ_per_mol": 40.0}, "the_broken_bond_in_PBE0-D3(BJ)": {"ligand": "PMe3", "distances_Å": {"Hf–P": 2.914}, "bond_order": 0.29, "relaxed_force_constant_N_per_m": 44, "ligand's_intrinsic_charge_e": 0.18, "ligand's_Bader_charge_e": 0.06, "electronic_energy_to_part_the_unrelaxed_fragments_kJ_per_mol": 91, "their_relaxation_afterwards_kJ_per_mol": {"the rest": -31, "the ligand": -2}}, "ceilings_on_the_rate": {"method": "A rough ceiling, as no path was searched: the equilibrium constant, times the rate at which the two products would rejoin if every collision of hard spheres 5 Å across did so, and at most kT/h. A barrier to rejoining, a change of spin or the need to line up makes the real rate lower, perhaps by powers of ten. It's the forward rate alone, in the high-pressure limit, so a small molecule at a reactor's pressure can be far slower, and a surface far faster. The rates aren't checked against measurements, and an error of 10 kJ/mol changes one 8-fold at 300 °C. The methods share their entropies, whose error can be tenfold too, and isn't in the spread.", "200 °C": "In every method it's at the cap that kT/h sets, 10^13.0 per s, so the energies don't limit it.", "300 °C": "In every method it's at the cap that kT/h sets, 10^13.1 per s, so the energies don't limit it.", "400 °C": "In every method it's at the cap that kT/h sets, 10^13.1 per s, so the energies don't limit it."}, "species": [{"species": "Hf(NMe2)4(PMe3)", "name": "tetrakis(dimethylamido)(trimethylphosphine)hafnium", "formula": "C11H33HfN4P", "spin": "singlet", "starts_relaxed": {"by the learned potential": 56, "by DFT, until clearly higher": 3}, "in_PBE0-D3(BJ)": {"bonds_to_the_centre": [{"ligand": "NMe2", "count": 4, "distances_Å": {"Hf–N": 2.063}, "bond_order": 0.91, "relaxed_force_constant_N_per_m": 267, "ligand's_intrinsic_charge_e": -0.38}, {"ligand": "PMe3", "count": 1, "distances_Å": {"Hf–P": 2.914}, "bond_order": 0.29, "relaxed_force_constant_N_per_m": 44, "ligand's_intrinsic_charge_e": 0.18}], "angles_degrees": {"N–Hf–N": [95, 99, 117, 122], "N–Hf–P": [79, 84, 174]}, "centre's_charge_e": {"intrinsic": 1.29, "Bader": 2.45}, "dipole_moment_D": 3.73, "highest_filled_level_eV": -5.14, "orbital_gap_eV": 4.77, "zero_point_energy_kJ_per_mol": 1151.7, "entropy_at_298_K_J_per_mol_K": 763, "strongest_harmonic_infrared_bands_[cm⁻¹,km/mol]": [[990, 531], [1282, 207], [2935, 353], [2949, 706], [2977, 434]], "atoms_Å": "Hf 0.000 0.000 0.000; C -1.178 -1.317 -2.509; N -1.023 -1.430 -1.080; C -1.715 -2.580 -0.572; H -2.238 -1.275 -2.803; H -0.731 -2.172 -3.041; H -0.702 -0.406 -2.880; H -1.670 -2.620 0.519; H -1.298 -3.528 -0.955; H -2.780 -2.572 -0.850; C -2.079 1.953 -0.959; N -0.665 1.679 -0.991; C 0.045 2.672 -1.745; H -2.614 1.191 -0.383; H -2.520 1.967 -1.969; H -2.301 2.928 -0.496; H -0.084 3.683 -1.323; H 1.113 2.453 -1.761; H -0.303 2.725 -2.789; C 2.858 1.153 0.249; N 1.980 0.282 -0.485; C 2.558 -0.132 -1.734; H 3.098 2.068 -0.316; H 2.405 1.460 1.195; H 3.820 0.669 0.486; H 2.786 0.725 -2.388; H 1.879 -0.791 -2.282; H 3.504 -0.679 -1.593; C -0.431 1.869 2.394; N -0.566 0.516 1.916; C -1.184 -0.324 2.904; H -0.018 2.515 1.616; H 0.232 1.932 3.272; H -1.400 2.296 2.694; H -1.365 -1.328 2.512; H -2.157 0.076 3.228; H -0.568 -0.430 3.813; C 0.458 -3.643 2.296; P 1.220 -2.301 1.306; C 2.529 -1.735 2.444; C 2.158 -3.270 0.077; H -0.280 -4.173 1.693; H -0.049 -3.220 3.163; H 1.212 -4.355 2.639; H 3.122 -2.569 2.826; H 3.181 -1.038 1.918; H 2.071 -1.205 3.279; H 2.803 -2.598 -0.488; H 2.766 -4.045 0.549; H 1.459 -3.733 -0.620"}}, {"species": "Hf(NMe2)4", "name": "tetrakis(dimethylamido)hafnium (TDMAH)", "formula": "C8H24HfN4", "spin": "singlet", "starts_relaxed": {"by the learned potential": 32, "by DFT, until clearly higher": 2}, "in_PBE0-D3(BJ)": {"bonds_to_the_centre": [{"ligand": "NMe2", "count": 4, "distances_Å": {"Hf–N": 2.037}, "bond_order": 0.95, "relaxed_force_constant_N_per_m": 295, "ligand's_intrinsic_charge_e": -0.35}], "angles_degrees": {"N–Hf–N": [109, 110]}, "centre's_charge_e": {"intrinsic": 1.38, "Bader": 2.45}, "dipole_moment_D": 0.01, "highest_filled_level_eV": -5.77, "orbital_gap_eV": 5.47, "zero_point_energy_kJ_per_mol": 851.6, "entropy_at_298_K_J_per_mol_K": 632, "strongest_harmonic_infrared_bands_[cm⁻¹,km/mol]": [[989, 544], [1214, 177], [1290, 211], [2962, 997], [2994, 418]], "atoms_Å": "Hf 0.000 0.000 0.000; C -2.978 0.730 -0.700; N -1.653 0.371 -1.131; C -1.562 0.243 -2.564; H -3.298 1.694 -1.122; H -3.725 -0.018 -1.006; H -3.022 0.812 0.388; H -2.258 -0.514 -2.956; H -0.553 -0.059 -2.868; H -1.789 1.190 -3.077; C 2.290 -1.946 -0.928; N 0.897 -1.706 -0.658; C 0.079 -2.859 -0.944; H 2.461 -2.215 -1.982; H 2.885 -1.056 -0.715; H 2.688 -2.770 -0.318; H -0.980 -2.644 -0.759; H 0.353 -3.722 -0.319; H 0.166 -3.176 -1.994; C 2.376 1.677 0.791; N 1.301 1.558 -0.163; C 1.300 2.635 -1.117; H 2.343 0.863 1.524; H 2.324 2.622 1.354; H 3.363 1.642 0.306; H 0.472 2.526 -1.822; H 1.192 3.615 -0.628; H 2.233 2.668 -1.699; C -0.897 0.944 2.714; N -0.543 -0.226 1.950; C -0.604 -1.430 2.736; H -0.818 1.850 2.104; H -1.929 0.893 3.092; H -0.238 1.082 3.585; H -0.325 -2.298 2.136; H 0.078 -1.389 3.599; H -1.614 -1.607 3.134"}}, {"species": "PMe3", "name": "trimethylphosphine", "formula": "C3H9P", "smiles": "CP(C)C", "spin": "singlet"}], "run_times": ["search over shapes, conformers and spins, with the learned potential OrbMol-v2, 3 runs (13 to 50 atoms): 17 to 1,302 s each on 4 vCPUs (AMD EPYC).", "PBE0-D3(BJ) relaxations and vibrations, in the DFT code (50 atoms): 1,029 s on 32 vCPUs (AMD EPYC).", "single points in four functionals, with PBE0's charges and bond orders, in the DFT code (50 atoms): 366 s on 32 vCPUs (AMD EPYC).", "PBE0-D3(BJ) relaxations and vibrations, in the DFT code (37 atoms): 608 s on 16 vCPUs (AMD EPYC).", "single points in four functionals, with PBE0's charges and bond orders, in the DFT code (37 atoms): 178 s on 16 vCPUs (AMD EPYC).", "PBE0-D3(BJ) relaxations and vibrations, in the DFT code (13 atoms): 23 s on 4 vCPUs (AMD EPYC).", "single points in four functionals, with PBE0's charges and bond orders, in the DFT code (13 atoms): 56 s on 4 vCPUs (AMD EPYC).", "PBE0 single points without and with spin–orbit coupling, in the DFT code, 2 runs (37 to 50 atoms): 15 to 70 s each on 16 vCPUs (AMD EPYC).", "PBE0 single points without and with spin–orbit coupling, in the DFT code (13 atoms): 5 s on 4 vCPUs (AMD EPYC).", "PBE0-D3(BJ) single points of the two unrelaxed fragments, in the DFT code (37 atoms): 37 s on 16 vCPUs (AMD EPYC)."]}